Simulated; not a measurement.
{"formula": "Ba3Sb2P", "space_group": "P-62m", "property": "dielectric response", "method": {"name": "r²SCAN perturbation theory for the field, and r²SCAN+rVV10 finite displacements for the vibrations, at 0 K", "program": "dft", "known_error": "In our tests against measurements, in r²SCAN, electronic permittivities of main-group and closed-shell compounds were typically 4% too high (65 crystals), and static ones under 20 were 4% off (85, mostly measured at room temperature)."}, "notes": ["In our tests on crystals that have gaps under 1.5 eV and no Pb or Bi, the electronic permittivity was up to 40% off.", "The indices and the reflectance, at normal incidence, hold well below the gap and above the vibrations, and the polarisability is by Clausius and Mossotti's relation. A single permittivity is a mean over directions, and the single index and the reflectance follow from the mean electronic permittivity. The principal indices are listed lowest first, and the birefringence is their spread.", "Tensors have x along a and y in the plane of a and b, and a Born tensor is that of the atom at its site's listed position, with a row for each direction of the field. An element's sites are numbered in the structure's order.", "The listed frequencies are harmonic, at Γ and transverse, with each degenerate set given once. Stability away from Γ wasn't calculated.", "The static permittivity is for a cell that keeps its shape, so it leaves out any part from a piezoelectric strain.", "The values leave out spin–orbit coupling.", "The remaining notes are on the crystal's structure and ground state.", "Without spin–orbit coupling, a narrow gap in r²SCAN+rVV10 of a compound of Sb, Te, Hg or Tl can be too wide as well as too narrow.", "With spin–orbit coupling a gap in r²SCAN+rVV10 is usually too narrow, so it needn't be nearer the real one than the gap without."], "caution": "Some of these results are doubtful; see the notes after them.", "structure": {"cell": {"a": 8.974, "c": 6.753}, "sites": [["Ba", "3f", 0.2897, 0, 0], ["Ba", "3g", 0.6623, 0, 0.5], ["Sb", "4h", "1/3", "2/3", 0.2134], ["P", "2e", 0, 0, 0.3303]], "relaxed_in": "r²SCAN+rVV10", "starting_structure": "a calculated one from the Open Quantum Materials Database"}, "values": {"static_permittivity": 13.2, "electronic_permittivity": 8.29, "ionic_permittivity": 4.91, "refractive_index": 2.88, "principal_refractive_indices": [2.588, 2.588, 3.387], "birefringence": 0.799, "reflectance_below_the_gap": 0.235, "electronic_polarisability_Å3_per_formula_unit": 39.8, "static_permittivity_tensor": [[10.5, 0, 0], [0, 10.5, 0], [0, 0, 18.7]], "electronic_permittivity_tensor": [[6.7, 0, 0], [0, 6.7, 0], [0, 0, 11.5]], "born_charges_e": [{"site": "Ba1", "mean": 2.17, "tensor": [[2.23, 0, 0], [0, 2.17, 0], [0, 0, 2.12]]}, {"site": "Ba2", "mean": 2.33, "tensor": [[2.23, 0, 0], [0, 2.19, 0], [0, 0, 2.58]]}, {"site": "Sb", "mean": -2.19, "tensor": [[-2.13, 0.03, 0], [-0.03, -2.13, 0], [0, 0, -2.3]]}, {"site": "P", "mean": -2.38, "tensor": [[-2.34, 0, 0], [0, -2.34, 0], [0, 0, -2.46]]}], "infrared_active_frequencies_cm-1": [66, 79, 82, 88, 105, 112, 116, 134, 182], "permittivity_that_each_adds": [0.07, 1.23, 0.06, 0.03, 0.09, 0.5, 0.96, 1.08, 0.9], "other_optical_frequencies_cm-1": [57, 66, 69, 71, 80, 88, 94, 104, 111, 159, 159, 163, 374], "highest_polar_longitudinal_frequency_cm-1": 203}, "ground_state": {"method": "r²SCAN+rVV10", "program": "dft", "energy_above_hull_meV_per_atom": 28, "magnetic_order": "none"}, "notes_on_the_results": {"notes": ["The least direct gap is only 0.91 eV in r²SCAN+rVV10, whose gaps are usually too narrow, so the electronic permittivity and the figures that grow with it may be too large. In our tests r²SCAN's ε∞ was 7% above measurement in GaAs, but 29% in Cu₂O, whose band edge has d states.", "Of the 4.91 that the ions add to the mean permittivity, 1.23 comes from the vibration at 79 cm⁻¹ (kinetic energy 62% Sb and 34% Ba), 1.08 from that at 134 cm⁻¹ (92% P) and 0.96 from that at 116 cm⁻¹ (50% Ba and 50% Sb). The polar vibrations' mean frequency, weighted by what each adds and taken over inverse squares, is 108 cm⁻¹.", "The lowest optical vibration's kinetic energy is 62% Ba and 37% Sb, and the highest one's 100% P."]}, "run_times": {"this_property": ["r²SCAN+rVV10 finite-difference Γ-point phonons with their ground state (12 atoms, 80 k-points): 75 s on 16 vCPUs (AMD EPYC).", "r²SCAN DFPT permittivity and Born charges with their ground state (12 atoms, 80 k-points, 441-point k-mesh for the density and further k-points of its own for the field's response): 3.0 min on 16 vCPUs (AMD EPYC).", "Together these used 68 vCPU-minutes."]}}